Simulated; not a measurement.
{"formula": "BaLa2In2S7", "space_group": "Pbam", "property": "an insulator's band gap by Slater's half-occupation idea, a semilocal stand-in for GW", "method": {"name": "the DFT-1/2 method, starting from the crystal as relaxed in r²SCAN", "program": "VASP 6.6.1; Quantum ESPRESSO 7.5 for the free atoms' tabulated potentials", "in_general": "Ferreira, Marques and Teles's method (2008) adds to PBEsol the change in an atom's potential on losing half an electron, cut off to give the widest gap. It is self-consistent, without spin–orbit coupling. Against Tran and Blaha's measured gaps (2017), ours average 0.3 eV too wide for 32 semiconductors (at worst 1.0), and too narrow for five wide-gap oxides (0.5), seven wide-gap halides (1.0), and copper(I) oxide and halides (0.9). Quantum ESPRESSO's atomic code gives that change in the potential, and VASP the levels. Our own scripts trim the change, add it to the PAW data, choose the shells and radii, and find the band edges."}, "values": {"band_gap_in_PBEsol-1/2_in_eV": null, "excess_of_the_least_direct_gap_over_the_band_gap_in_PBEsol-1/2_in_eV": null}, "structure": {"cell": {"a": 11.678, "b": 12.505, "c": 4.09}, "sites": [["Ba", "2a", 0, 0, 0], ["La", "4g", 0.1195, 0.3551, 0], ["In", "4h", 0.2087, 0.6212, 0.5], ["S", "2d", 0, 0.5, 0.5], ["S", "4g", 0.1402, 0.7141, 0], ["S", "4h", 0.0861, 0.1944, 0.5], ["S", "4h", 0.2136, 0.9373, 0.5]], "relaxed_in": "r²SCAN", "starting_structure": "a calculated one from the Open Quantum Materials Database"}, "notes_on_the_results": {"notes": ["Band gap in PBEsol-1/2, by VASP, on the structure that r²SCAN gave: not settled, since its levels did not come out the same twice. On its self-consistent mesh alone it had a gap of 2.52 eV, which can't be trusted and isn't counted."]}, "run_times": {"this_calculation": ["VASP, PBEsol-1/2 ground state and band-edge search, with the coarser runs that choose the correction, with its SCF unconverged (24 atoms, 20 k-points): 43 min on 16 vCPUs (Intel Xeon)."]}}